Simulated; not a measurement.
{"formula": "RbCaAlS3", "space_group": "Cmcm", "property": "band gap", "method": {"name": "HSE06, without phonons or spin–orbit coupling, but for the values that name the coupling", "program": "dft", "known_error": "In our tests on 150 semiconductors to which it gave 1 to 4 eV, HSE06 missed the measured gap by 0.3 eV on average, and was up to about 1 eV too narrow in ionic ones."}, "values": {"band_gap_eV": 3.62, "gap_type": "direct", "valence_top_at": "Γ", "conduction_bottom_at": "Γ", "least_direct_gap_eV": 3.62, "band_gap_with_spin_orbit_eV": 3.62}, "structure": {"cell": {"a": 3.926, "b": 14.694, "c": 10.975}, "sites": [["Rb", "4c", 0, 0.2626, 0.25], ["Ca", "4a", 0, 0, 0], ["Al", "4c", 0, 0.5444, 0.25], ["S", "4c", 0, 0.9506, 0.25], ["S", "8f", 0, 0.3781, 0.5786]], "relaxed_in": "r²SCAN+rVV10", "starting_structure": "a calculated one from the Open Quantum Materials Database"}, "ground_state": {"method": "r²SCAN+rVV10", "program": "dft", "energy_above_hull_meV_per_atom": 75, "band_gap_eV": 3.05, "magnetic_order": "none"}, "notes_on_the_results": {"notes": ["Spin–orbit coupling doesn't change the gap in r²SCAN on this structure, and so is taken not to change HSE06's."]}, "run_times": {"this_property": ["HSE06 single point with band energies (12 atoms, 20 k-points, bands at 3 k-points): 8 s on 16 vCPUs (Intel Xeon).", "r²SCAN single point, 2 runs (12 atoms): 10 s (144 k-points) and 11 s (48 k-points) on 4 vCPUs (Intel Xeon).", "r²SCAN single point with band energies (12 atoms, 48 k-points, bands at 66 k-points): 7 s on 16 vCPUs (Intel Xeon).", "r²SCAN single point with band energies (12 atoms, 48 k-points, bands at 11 k-points): 10 s on 4 vCPUs (Intel Xeon).", "r²SCAN+SOC single point with band energies (12 atoms, 48 k-points, with a search for the band edges over many further k-points): 9 s on 16 vCPUs (Intel Xeon).", "Together these used 8.5 vCPU-minutes.", "Of these, the runs added for a study of the band edges with spin–orbit coupling (methods run: r²SCAN, r²SCAN+SOC) used 6.3 vCPU-minutes.", "A calculation may also rest on runs that weren't added for it."]}}